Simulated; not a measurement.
{"formula": "PNF2", "space_group": "Cmc2_1", "property": "electronic permittivity and Born charges", "method": {"name": "HSE06 perturbation theory, with the ions held, on the structure from r²SCAN+rVV10", "program": "dft", "known_error": "In our tests of HSE06 on 19 crystals without moments, the electronic permittivity was typically 2% from the measured one, and at worst 35% too low."}, "notes": ["The indices and the reflectance, at normal incidence, hold well below the gap and above the vibrations, and the polarisability is by Clausius and Mossotti's relation. A single permittivity is a mean over directions, and the single index and the reflectance follow from the mean electronic permittivity. The principal indices are listed lowest first, and the birefringence is their spread.", "Tensors have x along a and y in the plane of a and b, and a Born tensor is that of the atom at its site's listed position, with a row for each direction of the field.", "The structure's stability wasn't tested in HSE06.", "The remaining notes are on the crystal's structure and ground state.", "The gap of a halide in r²SCAN+rVV10 is typically 25 to 35% too narrow, by our tests."], "structure": {"cell": {"a": 8.373, "b": 5.143, "c": 4.907}, "sites": [["P", "4a", 0, 0.144, 0], ["N", "4a", 0, 0.0999, 0.3135], ["F", "8b", 0.1399, 0.3279, 0.9304]], "relaxed_in": "r²SCAN+rVV10", "starting_structure": "a calculated one from the Materials Project"}, "values": {"electronic_permittivity": 2.25, "refractive_index": 1.5, "principal_refractive_indices": [1.406, 1.467, 1.622], "birefringence": 0.216, "reflectance_below_the_gap": 0.04, "electronic_polarisability_Å3_per_formula_unit": 3.72, "electronic_permittivity_tensor": [[1.98, 0, 0], [0, 2.15, 0], [0, 0, 2.63]], "born_charges_e": [{"site": "P", "mean": 3.65, "tensor": [[2.64, 0, 0], [0, 3.4, -0.16], [0, 0.81, 4.9]]}, {"site": "N", "mean": -1.91, "tensor": [[-0.88, 0, 0], [0, -1.49, 0.68], [0, 0.94, -3.37]]}, {"site": "F", "mean": -0.87, "tensor": [[-0.88, -0.43, 0.13], [-0.45, -0.96, 0.13], [0.1, 0.02, -0.76]]}]}, "measured": ["Measured on (PNF2)4 (monoclinic, P21/c): refractive index 1.463 (single crystal, greatest principal value).", "Measured on (NPF2)4 (P21/c): refractive index 1.46 (at 589 nm, greatest principal value).", "Measured on (NPF2)4 (P21/c): refractive index 1.428 (at 589 nm, middle principal value, 293 K)."], "ground_state": {"method": "r²SCAN+rVV10", "program": "dft", "energy_above_hull_meV_per_atom": 0, "magnetic_order": "none"}, "run_times": {"this_property": ["HSE06 single point (8 atoms, 3×3×3 k-mesh): 9 s on 16 vCPUs (AMD EPYC).", "HSE06 DFPT permittivity and Born charges with their ground state (8 atoms, 3×3×3 k-mesh, 4×4×4 k-mesh for the field's response in a reduced basis, 3×3×3 k-mesh for the exact exchange in that response): 8.2 min on 16 vCPUs (AMD EPYC).", "Together these used 2.2 vCPU-hours."]}}